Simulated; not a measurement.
{"formula": "BaCuScTe2S", "space_group": "Cmcm", "property": "quasiparticle band gap", "method": {"name": "G₀W₀ from r²SCAN with the DFT code's correction for the incomplete basis, without phonons or spin–orbit coupling, but for the values that name the coupling", "program": "The DFT code, with the basis correction from", "known_error": "In our tests on 40 compounds of Cu, G₀W₀ from r²SCAN with the basis correction and the self-energy's diagonal alone missed 26 measured band gaps by 0.3 eV on average (by 14% in the median) and by 0.8 at worst, and was too wide in 6 and too narrow in 20. It lay from 0.19 eV below to 0.78 eV above the 14 measured optical gaps, which excitons can lower, and differed from them by 7% in the median. Spin–orbit coupling was included in those tests."}, "notes": ["For the gap with spin–orbit coupling, each band edge is moved as the coupling moves it in r²SCAN.", "Coordinates of k are in the reciprocal axes of the conventional cell."], "values": {"band_gap_eV": 1.31, "gap_type": "indirect", "valence_top_at": "Γ", "conduction_bottom_at": "zone-boundary point k = (0, 1, 0)", "least_direct_gap_eV": 1.72, "least_direct_gap_at": "zone-boundary point k = (0, 1, 0)", "numerical_error_eV": 0.25, "quasiparticle_weight_at_valence_top": 0.74, "quasiparticle_weight_at_conduction_bottom": 0.75, "gap_between_the_same_states_in_r²SCAN_eV": 0.54, "gap_between_the_same_states_with_bare_exchange_eV": 8.1, "band_gap_with_spin_orbit_eV": 1.21, "least_direct_gap_with_spin_orbit_eV": 1.66}, "structure": {"cell": {"a": 4.144, "b": 14.528, "c": 10.348}, "sites": [["Ba", "4c", 0, 0.2747, 0.25], ["Cu", "4c", 0, 0.5209, 0.25], ["Sc", "4a", 0, 0, 0], ["Te", "8f", 0, 0.3647, 0.5562], ["S", "4c", 0, 0.9433, 0.25]], "relaxed_in": "r²SCAN+rVV10", "starting_structure": "a calculated one from the Open Quantum Materials Database"}, "ground_state": {"method": "r²SCAN+rVV10", "program": "dft", "energy_above_hull_meV_per_atom": 24, "band_gap_eV": 0.51, "band_gap_with_spin_orbit_eV": 0.41, "magnetic_order": "none"}, "notes_on_the_results": {"notes": ["G₀W₀ starts from r²SCAN without rVV10, whose gap on this structure is 0.54 eV.", "On 48 k-points, with the screening and the empty bands cut off at 100 eV, G₀W₀'s gap is an unconverged 1.06 eV between the final edge states. Extrapolating the mesh, from 24 and 48 points, changes that by +0.02 eV. The DFT code's own correction for the incomplete basis, taken from two further runs on that finer mesh, one without it and one with it and with the program's own choice of bands and screening cutoff, changes it by +0.23 eV. The numerical error is about ±0.25 eV, mostly from the basis. The basis's share of that error isn't measured for this crystal, but is taken as 40% of the correction, and at least 0.25 eV.", "The compact d levels of Cu converge very slowly with the basis in GW, so where they form a band edge, the gap rests on the DFT code's correction for that basis, and may be off by a few tenths of an eV.", "As is usual, this G₀W₀ takes only the self-energy's diagonal, and linearises the quasiparticle equation. The weights Z are from the runs without the basis correction.", "The DFT code gives the quasiparticle levels and their correction for the basis, and our own scripts extrapolate them in k-points and interpolate them onto a denser mesh of k-points."]}, "run_times": {"this_property": ["G₀W₀@r²SCAN quasiparticle energies with their ground state, 2 runs (12 atoms, 785 bands, 100 eV screening cutoff): 53 s (24 k-points) and 2.0 min (48 k-points) on 16 vCPUs (Intel Xeon).", "r²SCAN+rVV10 single point with band energies (12 atoms, 96 k-points, bands at 11 k-points): 51 s on 4 vCPUs (Intel Xeon).", "G₀W₀@r²SCAN quasiparticle energies without the basis correction, with their ground state (12 atoms, 48 k-points, 785 bands, 100 eV screening cutoff): 9.4 min on 4 vCPUs (Intel Xeon).", "G₀W₀@r²SCAN quasiparticle energies with the basis correction, with their ground state (12 atoms, 48 k-points, 474 bands, 100 eV screening cutoff): 8.3 min on 4 vCPUs (Intel Xeon).", "r²SCAN single point, 2 runs (12 atoms): 11 s (48 k-points) and 18 s (144 k-points) on 4 vCPUs (AMD EPYC).", "r²SCAN single point with band energies (12 atoms, 96 k-points, bands at 99 k-points): 17 s on 16 vCPUs (AMD EPYC).", "r²SCAN single point with band energies (12 atoms, 96 k-points, bands at 8 k-points): 20 s on 4 vCPUs (AMD EPYC).", "r²SCAN+SOC single point with band energies (12 atoms, 81 k-points, with a search for the band edges over many further k-points): 37 s on 16 vCPUs (Intel Xeon).", "Together these used 2.3 vCPU-hours."]}}